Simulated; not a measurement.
{"formula": "Ag2Ga2Te3S", "space_group": "C2", "property": "effective masses", "method": {"name": "r²SCAN+rVV10 without spin–orbit coupling or phonons, as the bare bands' conductivity masses, averaged over each edge's carriers at 300 K", "program": "The DFT code and BoltzTraP2 26.3.1", "known_error": "In our tests against HSE06 with spin–orbit coupling, r²SCAN's mean masses were 8% off for the electrons of 12 semiconductors and 13% off for the holes of nine, which were mostly too light."}, "notes": ["A carrier's mass is the harmonic mean over directions.", "The distance to the next band is the least at one k-point, among the states within 0.1 eV of the edge.", "Spin–orbit coupling on its heavy atoms can change the masses markedly.", "The remaining notes are on the crystal's structure and ground state.", "r²SCAN+rVV10 puts Cu's and Ag's filled d levels too high, so such a compound's gap is typically 0.6 to 1.1 eV too narrow, and can close.", "With spin–orbit coupling a gap in r²SCAN+rVV10 is usually too narrow, so it needn't be nearer the real one than the gap without."], "values": {"electron_mass_mₑ": 0.12, "electron_masses_by_direction_mₑ": {"at 7° from a": 0.1, "at 7° from the normal to the ab plane": 0.13, "along b": 0.13}, "electron_density_of_states_mass_mₑ": 0.11, "effective_density_of_conduction_states_at_300_K_per_cm3": 9.5e+17, "conduction_bottom_at": "Γ", "distance_to_the_next_conduction_band_eV": 1.27, "hole_mass_mₑ": 0.44, "hole_masses_by_direction_mₑ": {"at 30° from the normal to the ab plane": 0.23, "along b": 0.62, "at 30° from a": 1.2}, "hole_density_of_states_mass_mₑ": 0.53, "effective_density_of_valence_states_at_300_K_per_cm3": 9.7e+18, "valence_top_at": "Γ", "distance_to_the_next_valence_band_eV": 0.12}, "structure": {"cell": {"a": 12.958, "b": 6.262, "c": 6.096, "beta": 116.7}, "sites": [["Ag", "4c", 0.1103, 0, 0.8224], ["Ga", "4c", 0.1204, 0.469, 0.3841], ["Te", "2a", 0, 0.7094, 0], ["Te", "4c", 0.2462, 0.2209, 0.2574], ["S", "2b", 0, 0.276, 0.5]], "relaxed_in": "r²SCAN+rVV10", "starting_structure": "a calculated one, made by putting other elements into a structure from the Materials Project or the Crystallography Open Database and relaxing it with the learned potential PET-OMat"}, "ground_state": {"method": "r²SCAN+rVV10", "program": "dft", "energy_above_hull_meV_per_atom": 20, "magnetic_order": "none"}, "run_times": {"this_property": ["r²SCAN+rVV10 single point with band energies, 5 runs (8 atoms, 120 k-points): from 12 s (bands at 72 k-points) to 18 s (bands at 290 k-points) on 16 vCPUs (AMD EPYC), summing to 76 s.", "r²SCAN+rVV10 single point with band energies (8 atoms, 120 k-points, bands at 5 k-points): 16 s on 4 vCPUs (AMD EPYC).", "BoltzTraP2, band interpolation and Boltzmann transport (8 atoms, 4 bands, 598 irreducible k-points): 21 s on 4 vCPUs (AMD EPYC).", "Together these used 23 vCPU-minutes."]}}